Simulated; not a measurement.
{"step": "H in the O vacancy → the vacancy + H on a nearby anion, in a cell of charge +1", "site": "a vacancy of O", "place": "2.7 Å into the SnO from interface 1, SnO(001) under amorphous Al₂O₃", "stack": "amorphous Al₂O₃ on SnO(001)", "series": ["the reactions of one O vacancy (at O89, a vacancy of O) in a stack of amorphous Al₂O₃ on SnO(001), by the reagent", "the step H in the O vacancy → the vacancy + H on a nearby anion, in a cell of charge +1, at the O vacancy of SnO in a stack of amorphous Al₂O₃ on SnO(001), by its depth at interface 1, SnO(001) under amorphous Al₂O₃"], "model": "The clean cell has 221 atoms and is 10.7 × 10.7 Å in the plane. It repeats 15 Å of SnO and 13 Å of amorphous Al₂O₃, with no vacuum. The periodic stack has 15 Å of SnO(001), at its own lattice, and 13 Å of amorphous Al₂O₃, with two abrupt interfaces and no hydrogen. The glass was melted and quenched between the crystal's faces, with springs to keep the crystal whole, on the learned potential NEP89, and then annealed on the learned potential PET-MAD, while a restraint kept the layers from polarising along the normal. This one was chosen from 8 that r²SCAN+rVV10 relaxed, by their energies, gaps, built-in fields and odd coordinations. r²SCAN+rVV10 aged it by keeping whichever of 350 local disturbances lowered it, and relaxed its atoms and its period. Every Sn keeps its four O neighbours, and the outer ones' lone pairs face the glass. Three of those bond to Al, at 2.65 to 2.96 Å, and no other bond crosses. The disorder of so small a cell leaves a built-in field of about 0.2 V/nm in the SnO, in r²SCAN+rVV10. It is one model of many possible local structures.", "method": "Plane-wave PAW DFT in our DFT code, with waves that fade out about a cutoff of 510 eV and end at 561, the one k-point (¼, ¼, ¼) and 0.01 eV of Gaussian smearing. A model of springs sketched routes for this step, with its possible partners and the sides from which they meet. A learned potential followed those, and proposed 4 routes. The meta-GGA r²SCAN took a single point at each one's top, and relaxed the ends of each, with all atoms free in a fixed lattice. It ran a climbing-image nudged elastic band of five inner images on 1 of them. The screened hybrid HSE06 then relaxed that route's ends and band again. The values in the double range-separated hybrid HISS are single points on HSE06's structures. In this stack r²SCAN has rVV10 and HSE06 has D3(BJ), and the others have no dispersion. A charge's periodic images are removed by this study's own solution of Komsa and Pasquarello's model for layered dielectrics. A band edge is the bulk's in the same functional, lined up by the potential in its layer. Every functional's start, top and end were solved with a search for lower electronic states. This is one step at one site of one model, and another mechanism can be lower. The energies have no vibrations, tunnelling or temperature.", "known_errors": "Against 10 measured activation energies of H₂'s reaction with dangling bonds and of the H's loss, with zero-point terms, HSE06 was 0.35 eV off on average (16% of their size). That missed our marks, but beat predicting no change between like cases. The others' mean misses were: HISS 0.36 eV (17%), r²SCAN 0.39 eV (18%). At the Si and Ge of a channel, its barriers counted from H₂ in the gas were on average 0.33 eV too low (21%), and its energies to free an H atom 0.48 eV too high (18%). Some of the measured barriers count from H₂ dissolved in the oxide, which could move that first error by 0.1 eV (6%) either way. Those are all in Si, SiGe, SiC or SiO₂, and no other material's, passivant's or step's energy was checked. In 162 cases drawn at random, a wider search from another seed found a top over 0.1 eV lower in r²SCAN for 11, by up to 1.05 eV (65% of its barrier). In 124 cases, VASP's r²SCAN barrier on the same structures differed by 0.01 eV on average (0.9%).", "conventions": "The reaction energy is the end's less the start's. Each is this route's own local minimum, with the reactants or the products side by side, and their lowest form can lie well under it. Atoms keep their numbers in the clean stack, but for added ones and the site's own H, which follow those, and z runs across the layers. Each near atom is given in one periodic image, so a bond may cross the cell's edge. An IAO charge is an atom's charge in our DFT code's intrinsic atomic orbitals. This thin cell's gap is wider than the bulk's, so it can hold a carrier on atoms that it would leave in a thick layer.", "bonds_in_HSE06": {"broken": ["Sn34–H222", "Sn38–O86", "Sn41–O70", "Sn47–O86"], "formed": ["O86–H222"]}, "barrier_eV": {"HSE06": 1.6, "HISS": 1.73, "r²SCAN": 1.61}, "reverse_barrier_eV": {"HSE06": 0.59, "HISS": 0.68, "r²SCAN": 0.48}, "reaction_energy_eV": {"HSE06": 1.01, "HISS": 1.06, "r²SCAN": 1.13}, "agreement_of_the_functionals": {"spread_of_the_barrier": "0.13 eV, or 8% of HSE06's barrier", "all_give_the_reaction_energy_one_sign": true}, "paths": {"HSE06": {"distance_along_it_angstrom": [0.0, 0.81, 1.86, 2.61, 3.37, 4.04, 5.02], "uncorrected_energy_eV": [0.0, 0.06, 1.6, 1.22, 1.19, 1.07, 1.01], "lengths_angstrom": {"Sn34–H222": [2.04, 1.99, 2.19, 2.65, 3.25, 3.87, 4.3], "Sn37–H222": [2.82, 2.66, 2.43, 2.4, 2.51, 2.67, 2.84], "Sn38–O86": [2.46, 2.78, 3.46, 3.37, 3.38, 3.5, 3.67], "Sn41–O70": [2.32, 2.41, 2.68, 2.88, 2.91, 2.9, 2.86], "Sn44–H222": [2.3, 2.64, 2.51, 2.39, 2.43, 2.5, 2.53], "Sn47–O86": [2.27, 2.24, 2.9, 2.76, 2.54, 2.54, 2.62], "O86–H222": [2.72, 2.61, 1.33, 0.99, 0.97, 0.96, 0.97]}}, "r²SCAN": {"distance_along_it_angstrom": [0.0, 0.84, 1.95, 2.57, 3.52, 4.33, 5.12], "uncorrected_energy_eV": [0.0, 0.05, 1.61, 1.33, 1.3, 1.17, 1.14], "lengths_angstrom": {"Sn34–H222": [2.05, 2.01, 2.21, 2.57, 3.3, 4.01, 4.32], "Sn37–H222": [2.94, 2.7, 2.44, 2.39, 2.53, 2.72, 2.85], "Sn38–O86": [2.44, 2.66, 3.43, 3.34, 3.37, 3.54, 3.68], "Sn41–O70": [2.33, 2.36, 2.61, 2.8, 2.85, 2.84, 2.8], "Sn44–H222": [2.27, 2.58, 2.5, 2.4, 2.43, 2.51, 2.54], "Sn47–O86": [2.29, 2.25, 2.86, 2.8, 2.54, 2.55, 2.6], "O86–H222": [2.74, 2.64, 1.32, 1.0, 0.98, 0.97, 0.97]}}}, "hydrogen's_vibrations_in_r²SCAN": {"moving_atoms_with_all_others_held": ["H222"], "harmonic_modes_per_cm": {"start": [600, 940, 982], "top": ["1269i", 844, 1150], "end": [583, 928, 3539]}, "zero_point_energy_to_add_eV": {"barrier": {"H": -0.033, "D": -0.023}, "reverse_barrier": {"H": -0.189, "D": -0.134}, "reaction_energy": {"H": 0.157, "D": 0.111}}}, "rates": {"about": "Estimates as (kT/h) exp(−barrier/kT), with any zero-point term above, and with no entropy or tunnelling. They are for atoms that already lie as at that end, so the supply of a reactant isn't in them. A barrier under 0.15 eV has none, nor has a path with no top between its ends, or an end that is held or that lies over a dip. The isotope ratio is from the harmonic partition functions of the modes above. An error of 0.1 eV is a factor of 18 at 125 °C, and of 6 at 400 °C.", "forward at 125 °C": {"log10_per_second": {"HSE06": -6.9, "HISS": -8.6, "r²SCAN": -7.0}, "spread_in_decades": 1.7, "rate_over_that_with_D_for_every_moving_H": 1.5}, "forward at 400 °C": {"log10_per_second": {"HSE06": 1.4, "HISS": 0.4, "r²SCAN": 1.3}, "spread_in_decades": 1.0, "rate_over_that_with_D_for_every_moving_H": 1.4}, "reverse at 125 °C": {"log10_per_second": {"HSE06": 7.8, "HISS": 6.7, "r²SCAN": 9.2}, "spread_in_decades": 2.5, "rate_over_that_with_D_for_every_moving_H": 5.4}, "reverse at 400 °C": {"log10_per_second": {"HSE06": 10.1, "HISS": 9.5, "r²SCAN": 11.0}, "spread_in_decades": 1.5, "rate_over_that_with_D_for_every_moving_H": 2.8}}, "electrons_in_HSE06": {"gap of SnO, eV": 0.24, "start": {"iao_charges": {"H222": -0.23, "Sn43": 0.87, "Sn34": 0.73, "Sn37": 0.81, "Sn44": 0.89, "O86": -0.85}, "localised orbitals over the valence edge of SnO": [{"eV": -2.73, "spin": "both", "filling": 1.0, "largest_shares": {"Sn44": 0.14, "O200": 0.07, "O83": 0.04, "H222": 0.03}}, {"eV": 0.98, "spin": "both", "filling": 0.0, "largest_shares": {"Sn37": 0.07, "Sn34": 0.06, "H222": 0.04, "Sn30": 0.04}}]}, "top": {"iao_charges": {"H222": 0.11, "Sn43": 0.68, "Sn34": 0.52, "Sn37": 0.81, "Sn44": 0.95, "O86": -0.86}, "localised orbitals over the valence edge of SnO": [{"eV": -0.82, "spin": "both", "filling": 1.0, "largest_shares": {"Sn34": 0.08, "Sn43": 0.08, "H222": 0.08, "O86": 0.05}}, {"eV": 1.43, "spin": "both", "filling": 0.0, "largest_shares": {"Sn44": 0.09, "H222": 0.04, "Sn43": 0.04, "Sn37": 0.04}}]}, "end": {"iao_charges": {"H222": 0.39, "Sn43": 0.59, "Sn34": 0.43, "Sn37": 0.71, "Sn44": 0.96, "O86": -0.77}, "localised orbitals over the valence edge of SnO": [{"eV": -0.58, "spin": "both", "filling": 1.0, "largest_shares": {"Sn34": 0.16, "Sn43": 0.14, "Sn37": 0.06}}, {"eV": 1.4, "spin": "both", "filling": 0.0, "largest_shares": {"Sn44": 0.09, "Sn34": 0.06, "Sn37": 0.06, "Sn43": 0.06}}]}}, "ends_in_HSE06": {"start": [{"atom": "H222", "bonds_angstrom": {"Sn34": 2.041}}, {"atom": "Sn43", "bonds_angstrom": {"O84": 2.154, "O94": 2.23, "O96": 2.237}, "bond_angles_degrees": [73.6, 75.3, 112.7]}, {"atom": "Sn34", "bonds_angstrom": {"H222": 2.041, "O88": 2.143, "O96": 2.282, "O83": 2.296}, "bond_angles_degrees": [71.8, 72.4, 74.5, 76.4, 105.4, 125.0]}, {"atom": "Sn37", "bonds_angstrom": {"O68": 2.126, "O86": 2.141, "O84": 2.165}, "bond_angles_degrees": [79.1, 79.4, 107.2]}, {"atom": "Sn44", "bonds_angstrom": {"O86": 2.156, "O87": 2.183, "O83": 2.206}, "bond_angles_degrees": [75.7, 77.6, 109.0]}, {"atom": "O86", "bonds_angstrom": {"Sn37": 2.141, "Sn44": 2.156, "Sn47": 2.269, "Sn38": 2.457}, "bond_angles_degrees": [96.7, 101.1, 102.5, 111.3, 117.1, 124.8]}], "end": [{"atom": "H222", "bonds_angstrom": {"O86": 0.967}}, {"atom": "Sn43", "bonds_angstrom": {"O94": 2.181, "O96": 2.302, "O84": 2.345}, "bond_angles_degrees": [73.2, 75.4, 131.0]}, {"atom": "Sn34", "bonds_angstrom": {"O83": 2.349, "O88": 2.387, "O96": 2.418}, "bond_angles_degrees": [70.0, 70.2, 122.7]}, {"atom": "Sn37", "bonds_angstrom": {"O84": 2.103, "O68": 2.251, "O86": 2.373}, "bond_angles_degrees": [76.0, 76.4, 91.4]}, {"atom": "Sn44", "bonds_angstrom": {"O87": 2.102, "O83": 2.132, "O86": 2.157}, "bond_angles_degrees": [79.5, 91.3, 99.2]}, {"atom": "O86", "bonds_angstrom": {"H222": 0.967, "Sn44": 2.157, "Sn37": 2.373}, "bond_angles_degrees": [101.4, 109.0, 136.2]}]}, "near_atoms_in_HSE06_angstrom": {"start": {"H222": [0.41, -0.24, 0.19], "O86": [-2.27, 0.04, -0.16], "Sn34": [1.42, -1.4, -1.16], "Sn43": [1.61, 1.31, 1.09], "Sn37": [-1.22, 1.46, -1.37], "Sn44": [-1.33, -1.39, 1.16], "O83": [-0.07, -2.75, -0.04], "O84": [0.22, 2.45, -0.1], "O96": [2.92, -0.01, -0.15], "O68": [-2.49, 2.75, -0.26], "O88": [2.62, -2.73, 0.03], "O87": [-2.76, -2.63, 0.07], "Sn28": [-1.28, -1.31, -3.73], "Sn47": [-3.74, 1.35, 0.97], "Sn27": [1.51, 1.39, -3.75], "Sn39": [-1.39, -4.07, -1.14], "Sn46": [-1.33, 4.0, 1.17], "Sn45": [1.31, -4.08, 1.14], "Sn36": [1.37, 3.98, -1.22], "Sn38": [-3.94, -1.38, -1.27], "Sn41": [4.17, -1.3, 1.09], "O70": [-5.08, 0.04, -0.09], "O200": [0.06, 0.87, 5.12], "O174": [-3.19, 0.28, 4.4], "Sn31": [-3.86, 1.44, -3.75], "Sn30": [-1.27, 4.05, -3.74], "Sn48": [-4.12, -3.96, 1.17], "Sn40": [-3.91, 4.13, -1.26]}, "top, those over 0.1 Å from the start": {"H222": [0.0, 0.0, 0.0], "O86": [-1.32, 0.1, 0.09], "Sn34": [1.45, -1.25, -1.06], "Sn43": [1.59, 1.29, 0.96], "Sn37": [-1.16, 1.59, -1.42], "Sn44": [-1.42, -1.53, 1.39], "O83": [-0.07, -2.67, 0.12], "O84": [0.18, 2.67, -0.14], "O96": [3.19, -0.02, -0.13], "O88": [2.63, -2.69, 0.19], "O87": [-2.8, -2.54, 0.1], "Sn39": [-1.34, -3.95, -1.12], "Sn45": [1.28, -4.03, 1.23], "Sn36": [1.39, 4.08, -1.26], "Sn38": [-4.01, -1.5, -1.37], "O70": [-4.78, 0.09, -0.24]}, "end, those over 0.1 Å from the start": {"H222": [-1.21, 0.72, 1.61], "O86": [-1.49, 0.2, 0.84], "Sn34": [1.49, -1.17, -1.15], "Sn43": [1.74, 1.22, 0.86], "Sn37": [-0.93, 1.39, -1.14], "Sn44": [-1.26, -1.82, 1.57], "O83": [0.05, -2.57, 0.06], "O84": [0.22, 2.77, -0.04], "O96": [3.38, -0.04, -0.14], "O68": [-2.47, 2.69, -0.14], "O88": [2.77, -2.72, 0.15], "O87": [-2.66, -2.53, 0.17], "Sn28": [-1.12, -1.31, -3.73], "Sn47": [-3.78, 1.45, 1.05], "Sn39": [-1.26, -3.92, -1.15], "Sn46": [-1.22, 4.08, 1.14], "Sn45": [1.4, -4.03, 1.17], "Sn36": [1.42, 4.08, -1.29], "Sn38": [-3.87, -1.51, -1.37], "Sn41": [4.25, -1.45, 1.14], "O70": [-4.59, 0.13, -0.32], "Sn31": [-3.75, 1.44, -3.75]}}, "run_times": ["r²SCAN relaxation in our DFT code (221 atoms): 80 s on 16 vCPUs (AMD EPYC).", "r²SCAN single point with a search for lower states in our DFT code, 4 runs (221 atoms): 106 to 373 s each on 16 vCPUs (AMD EPYC, Intel Xeon).", "sketches of the reaction's routes from a model of springs: 5 s on 2 vCPUs (AMD EPYC).", "searches for saddles and their ends with a learned potential, and not DFT (221 atoms): 69 s on one shared H100.", "r²SCAN single point in our DFT code, 4 runs (221 atoms): 55 to 94 s each on 16 vCPUs (AMD EPYC 9755, Intel Xeon 6975P-C).", "r²SCAN relaxation of a reaction's end in our DFT code, 8 runs (221 atoms): 115 to 368 s each on 16 vCPUs (AMD EPYC, Intel Xeon).", "r²SCAN elastic band in our DFT code (221 atoms): 1,399 s on 16 vCPUs (Intel Xeon).", "HSE06 relaxation in our DFT code (221 atoms): 338 s on 16 vCPUs (AMD EPYC).", "HSE06 single point with a search for lower states in our DFT code (221 atoms): 36 s on one H200.", "HSE06 relaxation of a reaction's end in our DFT code, 2 runs (221 atoms): 811 to 925 s each on 16 vCPUs (Intel Xeon).", "HSE06 elastic band in our DFT code (221 atoms): 2,563 s on 32 vCPUs (AMD EPYC).", "HSE06 single point with a search for lower states in our DFT code, 3 runs (221 atoms): 655 to 1,009 s each on 32 vCPUs (AMD EPYC, Intel Xeon).", "HISS single point with a search for lower states in our DFT code, 3 runs (221 atoms): 983 to 1,769 s each on 32 vCPUs (AMD EPYC, Intel Xeon).", "HISS single point with a search for lower states in our DFT code (221 atoms): 60 s on one H200.", "r²SCAN displacements of hydrogen in our DFT code, 3 runs (221 atoms): 261 to 352 s each on 16 vCPUs (Intel Xeon)."]}